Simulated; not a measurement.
{"formula": "CaPuV2O8", "space_group": "I-4m2", "property": "electric field gradients and quadrupole couplings", "method": {"name": "r²SCAN+U (U = 1 eV on Pu and 1 eV on V)", "program": "dft", "known_error": "In our tests on 74 crystals, none a known magnet or with a U, 83 quadrupole couplings lay typically 10% from the measured ones, but small ones can be far off, and in four salts with nearly degenerate d orbitals Fe's Mössbauer splittings were mostly 1.6 to 3 times too large."}, "notes": ["The gradients are for atoms at rest. Vzz is the tensor's principal value of largest size. A coupling is the size of eQVzz/h, for the isotope's tabulated quadrupole moment Q (Stone, IAEA, INDC(NDS)-0833, 2021). A site's number counts its element's sites in the structure's order.", "Spin–orbit coupling is left out, which can move the gradients at and beside Pu. In our tests it moved some heavy elements' by next to nothing, and Bi's in Bi₂Se₃ by over half.", "The remaining notes are on the crystal's structure and ground state.", "r²SCAN+U can choose the wrong magnetic order, or give one to a crystal that really has none."], "caution": "The crystal's structure or ground state is in some doubt; see the notes after the results.", "structure": {"cell": {"a": 7.192, "c": 6.316}, "sites": [["Ca", "2a", 0, 0, 0], ["Pu", "2c", 0, 0.5, 0.25], ["V", "2b", 0, 0, 0.5], ["V", "2d", 0, 0.5, 0.75], ["O", "8i", 0.1873, 0, 0.6666], ["O", "8i", 0.3216, 0, 0.0714]], "relaxed_in": "r²SCAN+U (U = 1 eV on Pu and 1 eV on V)", "starting_structure": "a calculated one from the Alexandria database"}, "values": {"sites": {"Ca": {"Vzz_1e21_V_per_m2": 1.84, "asymmetry": 0.16, "isotope": "43Ca", "quadrupole_coupling_size_MHz": 1.81, "highest_NQR_line_MHz": 0.388}, "Pu": {"Vzz_1e21_V_per_m2": null}, "V1": {"Vzz_1e21_V_per_m2": -2.49, "asymmetry": 0.15, "Vzz_axis": "at 46° to its shortest bond (to O)", "isotope": "51V", "quadrupole_coupling_size_MHz": 3.13, "highest_NQR_line_MHz": 0.669}, "V2": {"Vzz_1e21_V_per_m2": -6.41, "asymmetry": 0.01, "Vzz_axis": "along c", "isotope": "51V", "quadrupole_coupling_size_MHz": 8.06, "highest_NQR_line_MHz": 1.73}, "O1": {"Vzz_1e21_V_per_m2": 3.07, "asymmetry": 0.29, "isotope": "17O", "quadrupole_coupling_size_MHz": 1.9, "highest_NQR_line_MHz": 0.561}, "O2": {"Vzz_1e21_V_per_m2": 2.61, "asymmetry": 0.67, "isotope": "17O", "quadrupole_coupling_size_MHz": 1.62, "highest_NQR_line_MHz": 0.451}}}, "ground_state": {"method": "r²SCAN+U", "program": "dft", "energy_above_hull_meV_per_atom": 0, "magnetic_order": "ferromagnetic", "kind_of_order_is_decided_in_this_method": false}, "notes_on_the_results": {"notes": ["In 10²¹ V/m², Vzz comes out as +5.34 (asymmetry 0.38) at Pu. That isn't given as a value, since the f shell may be partly filled, and this calculation can't be relied on for which of its orbitals are filled.", "By Löwdin's projections, V1's d orbitals hold 3.24 electrons, and dxy + dx²−y² − (dxz + dyz)/2 − dz² is −0.02, with z along the axis of Vzz; V2's d orbitals hold 3.25 electrons, and dxy + dx²−y² − (dxz + dyz)/2 − dz² is −0.04, with z along the axis of Vzz. These counts move charge from anions to cations, so they compare only between sites with like neighbours, and to about 0.03 electron. A positive imbalance makes Vzz more positive, but uneven p orbitals, which aren't counted, often outweigh it.", "The gradients are those of the magnetic state, whose order, uneven filling of the orbitals or slight distortion can give a site a gradient or an asymmetry that the structure's symmetry forbids. Where it makes a site's atoms differ, the largest is given. Vzz runs from +2.53 to +3.07 at O1 and from +1.88 to +2.61 at O2. An NQR line leaves out the hyperfine field of that order, which would split it.", "The remaining notes are on the crystal's structure and ground state.", "The ground state's moments on plutonium are the spins alone, without the orbital moments that spin–orbit coupling brings. The real moments on plutonium, and their order, may be quite different, or they may vanish.", "The magnetic order is undecided, since the lowest states are too close to rank with confidence.", "An order of the f orbitals strains the crystal by up to 0.2% and shifts atoms by up to 0.04 Å, which is averaged out in the structure that is given.", "The electrons with a U may settle in several states, and this is the lowest that a search found in this cell."]}, "run_times": {"this_property": ["r²SCAN+U single point with electric field gradients (12 atoms, 256 k-points, spin-polarised): 35 s on 16 vCPUs (Intel Xeon).", "r²SCAN+U single point (12 atoms, 256 k-points, spin-polarised): 43 s on 16 vCPUs (Intel Xeon).", "Together these used 21 vCPU-minutes."]}}